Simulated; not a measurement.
{"material": "amorphous SiO₂/largely crystalline HfO₂ with an oxide layer of 50% Ga and 50% Sr", "family": "dipole layers between amorphous silica and largely crystalline hafnia", "design": {"dopant": "Sr", "codopant": "Ga", "share": 50}, "added_cations_1e14_per_cm2": {"Ga": 3.63, "Sr": 3.63}, "method": "Learned potentials made this structure. NEP89 quenched the two films, and PET-MAD relaxed them, and then, with every mass set to 25 u, melted the middle of the stack at 5000 K, held it at 3200 K for 4.5 ps, cooled it to 1400 K in 9 ps and then to 100 K, and relaxed it. r²SCAN at 500 eV (PAW, Γ point, dipole correction) then relaxed it for up to 12 steps, towards 0.12 eV/Å. Atoms tagged 0 stayed where the potentials put them, and those tagged 2 moved as one body. The undoped stacks' and crystalline oxides' values were calculated beforehand in the DFT code, with the same PAW files. A threshold shift is the vacuum step of a blank, which is the same stack with a layer of HfO₂, less this stack's.", "check_against_measurements": "This method missed its check: for six elements, differences between mean shifts were 0.32 V off, where 0.25 was allowed and predicting no change gives 0.44. That supports a large change's direction, and not its size. The other quantities are unchecked. No measured shift was compared for Ga. Measured with Sr alone, in other stacks: the most negative of five caps of unknown dose (Kirsch et al., Applied Physics Letters, 2008), whose shifts were 0.25 to 0.6 V in size (Sivasubramani et al., VLSI Symposium 2007).", "limits": "There is no silicon channel, gate metal or fixed charge, and the layer was put at the interface by hand. The potentials have no explicit long-range electrostatics. PET-MAD's energies favour large dipoles more than r²SCAN's do, so it probably exaggerates differences between layers. The slab's free faces can set its gap. The melt's height is fixed by an assumed volume for each oxide, which the added thickness mostly repeats.", "note": "This is one small glass. Its step scatters from glass to glass by 0.6 to 1.2 V, depending on the layer, so only the mean of many is a prediction. A state's shares are as the DFT code divides it among the atoms, and another division would give other shares.", "zero_of_the_shifts": "The blank only adds HfO₂ to HfO₂, which should shift nothing, yet its vacuum step lies 0.26 ± 0.05 V from that of the stack with no layer, for an unknown cause. So the zero of these shifts is unsure by about that much, and those from the blank were mostly more negative than the measured ones.", "threshold_shift_of_all_cells_V": {"mean": -0.615, "standard_error": 0.08, "cells": 128, "mean_from_the_stack_with_no_layer": -0.35}, "r2SCAN": {"vacuum_step_hafnia_less_silica_eV": 0.113, "slab_gap_eV": 3.844, "highest_filled_state_shares": {"Si": 0.0, "O": 0.95, "Hf": 0.05, "Ga": 0.0, "Sr": 0.0}, "lowest_empty_state_shares": {"Si": 0.07, "O": 0.61, "Hf": 0.12, "Ga": 0.13, "Sr": 0.07}, "threshold_shift_V": -2.205, "largest_force_left_eV_per_angstrom": 0.087, "dopants": {"Ga": {"effective_coordination_number": 4.25, "oxygen_bond_angstrom": 1.888, "share_of_its_oxygens_on_Si": 0.25, "share_of_its_oxygens_on_Hf": 0.81}, "Sr": {"effective_coordination_number": 5.14, "oxygen_bond_angstrom": 2.553, "share_of_its_oxygens_on_Si": 0.48, "share_of_its_oxygens_on_Hf": 0.52}}, "Si_O_Si_bridges": 44, "oxygens_on_one_Si": 8, "O_O_bonds": 0}, "structure_from_the_learned_potentials": {"cell_angstrom": [10.5, 10.5, 29.0], "elements": "Si O Si Si Si O O O O Si O O Si O O O O O Si O O Si O O Si Si O Si O Si O O O O Si O O Si O Si O O O Si Si O Si Si Si O Si O O O Si O O O O O O O O Si O O O O O Si O O O Hf Hf Hf Hf Hf Hf O Hf O Hf O O O O O Hf Hf O O O O Hf O O O Hf O O O O O Hf O O O O Hf Hf Hf Hf O O O O O O O O Hf O Hf O O O Hf O O O O Hf O O O O Hf O Hf O O Hf O O O Ga Sr O Ga O Sr O O O Ga O O Sr Ga O Sr", "tags": "111101100011101111100011001001100010010001111001001111000110010000110111121221211111212122211222211112121211212212112211112112211122112222221222111111111111111111", "positions_angstrom": [[8.573, 8.771, 12.064], [9.426, 10.106, 12.021], [5.699, 8.901, 11.168], [2.162, 7.072, 9.643], [8.864, 7.868, 6.551], [10.285, 2.077, 12.086], [1.191, 5.794, 9.914], [5.533, 2.681, 6.888], [7.373, 4.471, 6.248], [2.384, 2.802, 9.104], [2.893, 8.436, 13.715], [9.387, 4.445, 10.531], [4.974, 3.502, 11.374], [10.433, 10.126, 8.779], [4.852, 10.196, 10.728], [8.758, 1.205, 10.003], [8.758, 7.934, 10.664], [3.064, 1.526, 9.846], [7.702, 7.504, 9.516], [9.747, 3.645, 5.599], [7.304, 3.575, 8.692], [9.928, 2.061, 5.98], [4.771, 7.864, 11.974], [3.348, 6.438, 15.526], [4.35, 5.27, 9.008], [6.373, 3.944, 7.399], [2.312, 7.879, 11.059], [0.784, 9.171, 7.767], [3.167, 4.187, 8.889], [2.483, 4.533, 12.862], [0.998, 4.554, 12.162], [6.188, 0.344, 5.87], [8.029, 0.079, 7.715], [1.421, 7.861, 8.452], [0.538, 4.477, 10.621], [2.064, 2.247, 7.64], [4.922, 0.519, 8.222], [7.019, 2.5, 13.572], [10.311, 8.581, 6.63], [8.949, 4.845, 6.381], [3.718, 6.763, 9.088], [3.162, 5.99, 12.693], [6.967, 9.148, 12.16], [8.453, 4.621, 9.2], [4.584, 0.966, 9.767], [1.906, 10.106, 7.084], [2.13, 1.106, 6.507], [9.098, 1.179, 11.625], [5.07, 1.144, 6.722], [5.334, 5.141, 7.74], [3.225, 8.092, 15.297], [2.154, 4.108, 14.37], [5.364, 2.24, 10.422], [7.559, 5.896, 9.686], [7.746, 10.481, 6.109], [3.649, 1.097, 5.924], [9.071, 6.394, 5.876], [5.094, 4.856, 10.44], [6.069, 3.541, 12.576], [9.815, 1.931, 7.608], [0.899, 1.515, 5.509], [6.261, 1.668, 14.706], [9.45, 4.824, 7.938], [9.256, 0.728, 8.547], [8.181, 7.773, 8.036], [7.981, 8.925, 5.669], [3.482, 3.503, 12.048], [7.718, 1.527, 12.454], [8.751, 1.072, 5.392], [3.227, 7.571, 12.38], [6.282, 8.193, 9.823], [1.024, 3.167, 9.851], [0.071, 8.763, 17.853], [7.082, 9.189, 23.179], [3.422, 4.949, 19.328], [8.832, 6.605, 22.08], [5.33, 1.353, 22.077], [1.693, 2.326, 18.018], [5.33, 6.603, 22.081], [5.179, 3.935, 19.125], [6.936, 4.916, 19.341], [7.05, 8.456, 17.991], [8.742, 2.256, 18.32], [5.935, 6.0, 17.325], [1.829, 10.484, 23.548], [8.785, 9.095, 19.656], [0.085, 5.196, 21.601], [7.496, 3.437, 17.168], [0.082, 9.192, 23.18], [1.83, 6.603, 22.084], [0.078, 10.446, 21.596], [1.706, 1.184, 19.878], [5.406, 1.004, 19.999], [3.579, 10.441, 21.593], [0.081, 3.94, 23.182], [7.082, 2.466, 21.79], [1.829, 2.79, 23.605], [1.78, 3.842, 19.655], [8.126, 5.044, 16.005], [3.592, 6.739, 18.226], [8.106, 3.572, 14.161], [8.832, 8.041, 23.607], [2.7, 4.089, 17.318], [5.33, 10.482, 23.55], [8.872, 7.574, 18.183], [0.082, 7.722, 21.79], [0.567, 6.111, 17.761], [7.275, 0.767, 17.788], [8.829, 10.482, 23.554], [3.618, 0.11, 19.507], [8.832, 1.354, 22.079], [3.581, 9.189, 23.178], [0.009, 10.166, 19.546], [1.831, 8.043, 23.608], [4.972, 9.179, 19.065], [0.933, 6.993, 15.021], [7.083, 10.439, 21.594], [3.58, 7.716, 21.792], [5.596, 6.422, 19.962], [10.398, 3.409, 17.963], [1.73, 6.395, 19.97], [6.958, 10.139, 19.414], [0.08, 2.474, 21.787], [1.414, 5.299, 15.932], [1.964, 9.223, 19.528], [7.082, 7.716, 21.79], [8.828, 5.232, 23.551], [1.827, 7.654, 18.346], [8.797, 1.07, 19.979], [10.357, 0.85, 17.927], [5.331, 2.79, 23.604], [3.577, 5.189, 21.598], [10.447, 4.908, 19.444], [8.652, 7.209, 16.069], [7.078, 5.19, 21.596], [3.58, 2.467, 21.79], [5.329, 5.231, 23.554], [3.58, 3.938, 23.181], [8.832, 2.79, 23.607], [1.828, 1.355, 22.076], [1.43, 1.409, 16.1], [5.331, 8.041, 23.604], [7.081, 3.938, 23.179], [1.831, 5.233, 23.56], [10.052, 4.672, 15.534], [3.479, 1.308, 17.953], [0.702, 10.238, 16.404], [5.208, 2.604, 16.915], [9.06, 6.475, 19.978], [5.265, 6.477, 15.699], [4.87, 8.357, 15.56], [7.081, 9.844, 15.713], [2.319, 8.875, 16.428], [8.934, 7.734, 13.247], [6.584, 5.718, 14.719], [5.377, 7.478, 18.432], [8.365, 5.598, 17.954], [8.591, 3.734, 19.746], [0.069, 2.551, 14.317], [9.886, 7.914, 14.883], [9.862, 9.732, 15.263], [7.663, 5.519, 12.579]]}, "structure_after_r2SCAN": {"cell_angstrom": [10.5, 10.5, 29.0], "elements": "Si O Si Si Si O O O O Si O O Si O O O O O Si O O Si O O Si Si O Si O Si O O O O Si O O Si O Si O O O Si Si O Si Si Si O Si O O O Si O O O O O O O O Si O O O O O Si O O O Hf Hf Hf Hf Hf Hf O Hf O Hf O O O O O Hf Hf O O O O Hf O O O Hf O O O O O Hf O O O O Hf Hf Hf Hf O O O O O O O O Hf O Hf O O O Hf O O O O Hf O O O O Hf O Hf O O Hf O O O Ga Sr O Ga O Sr O O O Ga O O Sr Ga O Sr", "tags": "111101100011101111100011001001100010010001111001001111000110010000110111121221211111212122211222211112121211212212112211112112211122112222221222111111111111111111", "positions_angstrom": [[8.65, 8.835, 11.989], [9.501, 10.165, 11.91], [5.754, 8.95, 11.139], [2.176, 7.091, 9.639], [8.864, 7.868, 6.551], [10.32, 2.162, 12.014], [1.208, 5.819, 9.938], [5.533, 2.681, 6.888], [7.373, 4.471, 6.248], [2.384, 2.802, 9.104], [2.98, 8.642, 13.558], [9.402, 4.473, 10.521], [5.018, 3.56, 11.344], [10.433, 10.126, 8.779], [4.903, 10.253, 10.736], [8.757, 1.258, 9.973], [8.788, 7.949, 10.614], [3.062, 1.528, 9.849], [7.704, 7.511, 9.507], [9.747, 3.645, 5.599], [7.304, 3.575, 8.692], [9.928, 2.061, 5.98], [4.832, 7.89, 11.904], [3.457, 6.667, 15.358], [4.35, 5.27, 9.008], [6.373, 3.944, 7.399], [2.343, 7.99, 10.988], [0.784, 9.171, 7.767], [3.167, 4.187, 8.889], [2.544, 4.629, 12.818], [1.04, 4.563, 12.152], [6.188, 0.344, 5.87], [8.029, 0.079, 7.715], [1.421, 7.861, 8.452], [0.554, 4.485, 10.621], [2.064, 2.247, 7.64], [4.922, 0.519, 8.222], [7.111, 2.613, 13.496], [10.311, 8.581, 6.63], [8.949, 4.845, 6.381], [3.718, 6.763, 9.088], [3.163, 6.096, 12.577], [7.041, 9.201, 12.1], [8.454, 4.623, 9.2], [4.592, 0.999, 9.763], [1.906, 10.106, 7.084], [2.13, 1.106, 6.507], [9.146, 1.238, 11.586], [5.07, 1.144, 6.722], [5.334, 5.141, 7.74], [3.341, 8.324, 15.137], [2.251, 4.27, 14.337], [5.36, 2.298, 10.37], [7.562, 5.904, 9.679], [7.746, 10.481, 6.109], [3.649, 1.097, 5.924], [9.071, 6.394, 5.876], [5.124, 4.902, 10.41], [6.156, 3.618, 12.491], [9.815, 1.931, 7.608], [0.899, 1.515, 5.509], [6.336, 1.82, 14.639], [9.45, 4.824, 7.938], [9.256, 0.728, 8.547], [8.181, 7.773, 8.036], [7.981, 8.925, 5.669], [3.535, 3.577, 12.027], [7.771, 1.565, 12.42], [8.751, 1.072, 5.392], [3.27, 7.679, 12.296], [6.309, 8.245, 9.783], [1.017, 3.191, 9.815], [0.241, 9.071, 17.663], [7.254, 9.51, 22.979], [3.566, 5.26, 19.146], [9.004, 6.926, 21.88], [5.502, 1.674, 21.877], [1.859, 2.617, 17.834], [5.502, 6.923, 21.881], [5.322, 4.243, 18.968], [7.082, 5.207, 19.187], [7.206, 8.74, 17.834], [8.902, 2.566, 18.137], [6.109, 6.273, 17.122], [2.001, 10.805, 23.348], [8.955, 9.41, 19.466], [0.257, 5.517, 21.4], [7.626, 3.746, 17.025], [0.254, 9.513, 22.979], [2.002, 6.924, 21.884], [0.25, 10.766, 21.395], [1.863, 1.498, 19.667], [5.574, 1.315, 19.789], [3.751, 10.762, 21.393], [0.253, 4.26, 22.981], [7.254, 2.787, 21.589], [2.001, 3.111, 23.405], [1.932, 4.143, 19.473], [8.218, 5.372, 15.896], [3.769, 7.061, 18.027], [8.205, 3.69, 14.022], [9.004, 8.362, 23.406], [2.854, 4.393, 17.156], [5.502, 10.803, 23.35], [9.045, 7.885, 18.028], [0.254, 8.043, 21.589], [0.7, 6.428, 17.591], [7.456, 1.052, 17.6], [9.001, 10.803, 23.354], [3.79, 0.422, 19.313], [9.004, 1.675, 21.879], [3.753, 9.51, 22.978], [0.172, 10.481, 19.36], [2.003, 8.364, 23.408], [5.12, 9.497, 18.823], [1.075, 7.252, 14.874], [7.255, 10.76, 21.394], [3.752, 8.036, 21.592], [5.78, 6.745, 19.761], [10.56, 3.724, 17.736], [1.915, 6.702, 19.771], [7.115, 10.446, 19.228], [0.252, 2.794, 21.586], [1.489, 5.56, 15.817], [2.133, 9.539, 19.328], [7.254, 8.037, 21.59], [9.0, 5.552, 23.351], [2.003, 7.964, 18.172], [8.97, 1.384, 19.783], [10.496, 1.153, 17.726], [5.503, 3.111, 23.404], [3.749, 5.51, 21.398], [10.601, 5.201, 19.266], [8.758, 7.519, 15.924], [7.25, 5.511, 21.396], [3.752, 2.788, 21.59], [5.501, 5.552, 23.353], [3.752, 4.259, 22.981], [9.004, 3.111, 23.407], [2.0, 1.676, 21.876], [1.58, 1.67, 15.92], [5.503, 8.362, 23.404], [7.253, 4.258, 22.979], [2.003, 5.554, 23.36], [10.117, 4.989, 15.323], [3.629, 1.595, 17.74], [0.839, 10.513, 16.23], [5.352, 2.898, 16.76], [9.265, 6.8, 19.793], [5.363, 6.698, 15.517], [4.988, 8.582, 15.368], [7.148, 10.066, 15.578], [2.471, 9.15, 16.251], [9.066, 7.826, 13.158], [6.684, 5.914, 14.548], [5.548, 7.774, 18.226], [8.508, 5.912, 17.812], [8.77, 4.041, 19.564], [0.142, 2.773, 14.229], [10.03, 8.171, 14.756], [10.012, 9.997, 15.071], [7.823, 5.604, 12.499]]}, "run_times": ["melt and quench of 2 cells with the learned potential PET-MAD, 64 runs (162 atoms): 2,303 to 5,479 s each on 4 vCPUs (AMD EPYC, Intel Xeon).", "r²SCAN relaxation, 128 runs (162 atoms): 106 to 926 s each on 16 vCPUs (AMD EPYC, Intel Xeon).", "HSE06 single point, 4 runs (162 atoms): 407 to 569 s each on 16 vCPUs (AMD EPYC)."]}